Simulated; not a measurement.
{"formula": "KHg2AlBr4", "space_group": "P1", "property": "spin–orbit splittings at the band edges", "method": {"name": "r²SCAN with spin–orbit coupling", "program": "dft", "known_error": "In our tests on 11 semiconductors with no atom heavier than tellurium, r²SCAN's split-off energies were typically 5% under the measured ones (in Carrier and Wei, arXiv:cond-mat/0403409), while its gaps are usually too narrow, and its spin splittings have had only one test against measurement (Sakano et al., arXiv:1205.3005)."}, "notes": ["The bands, and so the gap, were made self-consistent with spin–orbit coupling, with no atom moved.", "Coordinates of k are in the reciprocal axes of the conventional cell.", "The remaining notes are on the crystal's structure and ground state.", "The gap of a halide in r²SCAN+rVV10 is typically 25 to 35% too narrow, by our tests.", "With spin–orbit coupling a gap in r²SCAN+rVV10 is usually too narrow, so it needn't be nearer the real one than the gap without."], "caution": "The crystal's structure or ground state is in some doubt; see the notes after the results.", "structure": {"cell": {"a": 6.401, "b": 6.896, "c": 7.123, "alpha": 72.3, "beta": 64.04, "gamma": 84.83}, "sites": [["K", "1a", 0, 0, 0], ["Hg", "1a", 0.4173, 0.2178, 0.4839], ["Hg", "1a", 0.9559, 0.216, 0.4036], ["Al", "1a", 0.6429, 0.5521, 0.8387], ["Br", "1a", 0.0053, 0.5774, 0.8279], ["Br", "1a", 0.3743, 0.6834, 0.1072], ["Br", "1a", 0.5393, 0.2076, 0.9454], ["Br", "1a", 0.6512, 0.7003, 0.499]], "relaxed_in": "r²SCAN+rVV10", "starting_structure": "a calculated one from the Alexandria database"}, "values": {"r²SCAN_gap_without_the_coupling_eV": 2.29, "r²SCAN_gap_with_the_coupling_eV": 2.12, "valence_top_at": "zone-boundary point k = (0, 0, 0.5)", "conduction_bottom_at": "near k = (0.01, −0.06, 0.35)", "valence_spin_splitting_meV": 0, "valence_spin_splitting_coefficient_α_eV_Å": 0.08, "conduction_spin_splitting_meV": 93, "conduction_spin_splitting_coefficient_α_eV_Å": 0.38}, "ground_state": {"method": "r²SCAN+rVV10", "program": "dft", "energy_above_hull_meV_per_atom": 111, "magnetic_order": "none"}, "notes_on_the_results": {"notes": ["Without the coupling, neither edge is a threefold level that lies clear of the other bands, so no split-off energy is given.", "Spins at the valence edge: the band's two branches lie within 1 meV of each other. Near the zone-boundary point k = (0, 0, 0.5) they part by 2αk, with a linear coefficient α of 0.08 eV Å roughly along [1 0 0], under 0.05 roughly along [1 0 −2], and next to nothing at right angles to both. The spins mix Rashba's pattern with Dresselhaus's. Their component along any one axis makes up at most 80% of their squared length, with each direction of k weighted by its splitting squared. Rashba's pattern makes up 39% of the spins' squared length, with the same weights.", "Spins at the conduction edge: the band's two branches lie 93 meV apart. The edge lies 0.149 Å⁻¹ from the zone-boundary point k = (0, 0, 0.5), where time reversal makes them meet, and 32 meV lower than the band there. Near that point they part by 2αk, with a linear coefficient α of 0.38 eV Å roughly along [1 0 −1], 0.17 roughly along [3 −1 3], and next to nothing at right angles to both. The spins mix Rashba's pattern with a radial one. Their component along any one axis makes up at most 84% of their squared length, with each direction of k weighted by its splitting squared. Rashba's pattern makes up 44% of the spins' squared length, with the same weights.", "The remaining notes are on the crystal's structure and ground state.", "The crystal's relaxation moved far from the starting structure."]}, "run_times": {"this_property": ["r²SCAN single point (8 atoms, 48 k-points): 18 s on 4 vCPUs (Intel Xeon).", "r²SCAN single point (8 atoms, 180 k-points): 5 s on 16 vCPUs (AMD EPYC).", "r²SCAN single point with band energies (8 atoms, 48 k-points, bands at 143 k-points): 11 s on 16 vCPUs (Intel Xeon).", "r²SCAN single point with band energies (8 atoms, 48 k-points, bands at 30 k-points): 20 s on 4 vCPUs (Intel Xeon).", "r²SCAN+SOC single point with band energies (8 atoms, 48 k-points, with a search for the band edges over many further k-points): 50 s on 16 vCPUs (Intel Xeon).", "Together these used 20 vCPU-minutes."]}}